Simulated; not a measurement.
{"formula": "C22H22Ag2N8O6S2", "space_group": "P-1", "property": "effective masses", "method": {"name": "r²SCAN+rVV10 without spin–orbit coupling or phonons, as the bare bands' conductivity masses, averaged over each edge's carriers at 300 K", "program": "The DFT code and BoltzTraP2 26.3.1"}, "notes": ["A carrier's mass is the harmonic mean over directions.", "The distance to the next band is the least at one k-point, among the states within 0.1 eV of the edge.", "A density-of-states mass gives the effective density of states at 300 K, and can lie under the conductivity mass where a band isn't parabolic.", "Values are capped at 50 mₑ. A heavier mass is only rough, and the interpolation's noise can make it far too light.", "Coordinates of k are in the reciprocal axes of the conventional cell.", "The remaining notes are on the crystal's structure and ground state.", "r²SCAN+rVV10 puts Cu's and Ag's filled d levels too high, so such a compound's gap is typically 0.6 to 1.1 eV too narrow, and can close."], "caution": "Some of these results are doubtful; see the notes after them.", "values": {"electron_mass_mₑ": 9.8, "electron_masses_by_direction_mₑ": {"along a": 3.6, "at 12° from [01−1]": "over 50", "at 10° from [1−1−1]": "over 50"}, "electron_density_of_states_mass_mₑ": 8.3, "effective_density_of_conduction_states_at_300_K_per_cm3": 6e+20, "conduction_bottom_at": "zone-boundary point k = (0, 0.5, 0)", "distance_to_the_next_conduction_band_eV": 0.8, "hole_mass_mₑ": 14, "hole_masses_by_direction_mₑ": {"at 8° from b": 7.7, "at 7° from the normal to the ab plane": 16, "at 5° from the normal to the bc plane": 43}, "hole_density_of_states_mass_mₑ": 12, "effective_density_of_valence_states_at_300_K_per_cm3": 1.1e+21, "valence_top_at": "zone-boundary point k = (0, 0.5, 0.5)", "distance_to_the_next_valence_band_eV": 0.03}, "structure": {"cell": {"a": 8.431, "b": 8.784, "c": 10.114, "alpha": 63.76, "beta": 77.18, "gamma": 67.69}, "sites": [["Ag", "2i", 0.2237, 0.4576, 0.2207], ["C", "2i", 0.0171, 0.9684, 0.4422], ["C", "2i", 0.1048, 0.092, 0.5798], ["C", "2i", 0.1422, 0.4817, 0.6114], ["C", "2i", 0.1479, 0.2983, 0.8419], ["C", "2i", 0.174, 0.9701, 0.3537], ["C", "2i", 0.2546, 0.0903, 0.4923], ["C", "2i", 0.2295, 0.696, 0.8472], ["C", "2i", 0.2894, 0.0288, 0.379], ["C", "2i", 0.3077, 0.3705, 0.6346], ["C", "2i", 0.3855, 0.6101, 0.7952], ["C", "2i", 0.4325, 0.7583, 0.8979], ["O", "2i", 0.0859, 0.9536, 0.1274], ["O", "2i", 0.2987, 0.6924, 0.2871], ["O", "2i", 0.3706, 0.963, 0.1184], ["N", "2i", 0.0431, 0.4354, 0.7419], ["N", "2i", 0.2622, 0.7892, 0.9111], ["N", "2i", 0.3082, 0.2554, 0.7806], ["N", "2i", 0.4887, 0.3497, 0.1727], ["H", "2i", 0.0793, 0.1388, 0.6674], ["H", "2i", 0.0899, 0.5897, 0.511], ["H", "2i", 0.1125, 0.2249, 0.9553], ["H", "2i", 0.1012, 0.702, 0.841], ["H", "2i", 0.173, 0.8684, 0.9604], ["H", "2i", 0.347, 0.1368, 0.51], ["H", "2i", 0.4073, 0.0294, 0.3099], ["H", "2i", 0.4164, 0.1621, 0.8346], ["H", "2i", 0.4231, 0.3662, 0.5625], ["H", "2i", 0.417, 0.5229, 0.7383], ["H", "2i", 0.4931, 0.8145, 0.9402], ["S", "2i", 0.236, 0.8873, 0.2114]], "relaxed_in": "r²SCAN+rVV10", "starting_structure": "a measured one from the Crystallography Open Database"}, "ground_state": {"method": "r²SCAN+rVV10", "program": "dft", "energy_above_hull_meV_per_atom": 224, "magnetic_order": "none"}, "notes_on_the_results": {"notes": ["Electrons, whose edge lies at the zone-boundary point k = (0, 0.5, 0): 3.60 mₑ along a, 52 at 12° from [01−1] and 120 at 10° from [1−1−1], with a harmonic mean of 9.80. Their density-of-states mass, with all bands and valleys, is 8.34 mₑ. At the edge's own wavevector, the next band lies 1.00 eV higher. Among the states within 0.1 eV of the edge, that vertical distance falls to about 0.80 eV.", "HSE06 puts the valence top at zone-boundary point k = (0, 0, 0.5), so the holes' masses may differ from these.", "The remaining notes are on the crystal's structure and ground state.", "Its volume ends 7% smaller than in the measured structure from which it began. The calculation leaves out thermal and zero-point expansion."], "on_the_method": {"known_error": "We have no test on crystals of molecules or on bands as narrow as its electrons' and holes', whose masses depend strongly on the functional, and whose real carriers often hop as small polarons."}}, "run_times": {"this_property": ["r²SCAN+rVV10 single point with band energies, 5 runs (62 atoms, 18 k-points): from 8 s (bands at 1 k-point) to 58 s (bands at 320 k-points) on 16 vCPUs (AMD EPYC), summing to 2.8 min.", "BoltzTraP2, band interpolation and Boltzmann transport (62 atoms, 6 bands, 314 irreducible k-points): 4 s on 4 vCPUs (AMD EPYC).", "Together these used 45 vCPU-minutes."]}}